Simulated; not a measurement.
{"formula": "HfTi2Pd4Sb4", "space_group": "I-42m", "property": "phonon spectrum", "method": {"name": "harmonic phonons by finite displacements in r²SCAN", "program": "The DFT code for the forces and phonopy 4.13 for the interpolation, with our own scripts for the force constants and sums", "known_error": "In our tests of r²SCAN on insulators without moments, the highest optical frequency at Γ, without any longitudinal shift, was typically 1.3% from the measured one (91 crystals) and the entropy at 298 K 1.2% (62), with nine in ten within about 6 and 4%, but one soft polar mode was 30% too low."}, "notes": ["The force constants are from frozen waves at 4 distinct wavevectors, on a superlattice that is at least 12 Å across.", "The LO–TO splitting is from Born charges and ε∞ found by perturbation theory with r²SCAN.", "The sums over the modes are given whether or not the crystal survives to each temperature, and leave out anharmonicity and thermal expansion.", "An instability between the calculated wavevectors could be missed, as could a weak one to a uniform strain.", "The Debye temperature is that of a Debye spectrum with the same mean frequency, and can lie far from the usual one, which rests on the sound waves.", "The dispersion's lines are in the reciprocal axes of the conventional cell, and run from Γ up to the wave that doubles the primitive cell. A point with * is interpolated, which is least sure for the lowest branches, and can make a real mode imaginary. At ζ = 0 the longitudinal modes have their shift for that direction.", "Wavevectors q are in the reciprocal axes of the conventional cell.", "The values leave out spin–orbit coupling."], "caution": "The crystal's structure or ground state is in some doubt; see the notes after the results.", "values": {"has_imaginary_modes": false, "highest_frequency_cm-1": 249, "optical_frequencies_at_gamma_cm-1": [90, 90, 101, 101, 101, 102, 116, 116, 122, 135, 143, 143, 146, 163, 163, 168, 179, 184, 185, 185, 192, 205, 212, 212, 226, 226, 227, 228, 243, 243], "frequencies_at_zone_boundary_cm-1": {"q = (1/2, 0, 1/2)": [52, 63, 71, 74, 82, 93, 95, 103, 108, 118, 118, 122, 126, 140, 146, 152, 160, 161, 172, 178, 181, 181, 191, 200, 200, 212, 212, 226, 230, 234, 234, 239, 241], "q = (1/2, 1/2, 0)": [55, 67, 72, 75, 76, 77, 81, 97, 115, 122, 123, 127, 142, 144, 146, 146, 158, 172, 172, 177, 181, 186, 193, 196, 198, 214, 215, 215, 219, 235, 235, 247, 249], "q = (0, 0, 1)": [58, 58, 63, 63, 95, 96, 99, 99, 104, 105, 115, 115, 134, 152, 152, 152, 155, 161, 166, 166, 182, 182, 186, 188, 210, 212, 212, 227, 227, 233, 237, 242, 242]}, "dispersion_cm-1": {"(ζ, 0, 0)": {"ζ = 0": [0, 0, 0, 90, 90, 101, 101, 102, 102, 116, 116, 122, 135, 143, 144, 146, 163, 163, 168, 179, 184, 185, 185, 192, 205, 212, 217, 226, 227, 228, 236, 243, 243], "ζ = 1/2*": [57, 62, 68, 72, 86, 89, 100, 100, 106, 116, 117, 122, 130, 137, 147, 153, 160, 161, 175, 177, 180, 181, 191, 200, 201, 211, 213, 226, 231, 234, 235, 237, 242], "ζ = 1": [58, 58, 63, 63, 95, 96, 99, 99, 104, 105, 115, 115, 134, 152, 152, 152, 155, 161, 166, 166, 182, 182, 186, 188, 210, 212, 212, 227, 227, 233, 237, 242, 242]}, "(ζ, ζ, 0)": {"ζ = 0": [0, 0, 0, 90, 90, 101, 101, 102, 102, 116, 116, 122, 135, 143, 144, 146, 163, 163, 168, 179, 184, 185, 185, 192, 205, 212, 217, 226, 227, 228, 236, 243, 243], "ζ = 1/4*": [35, 45, 77, 81, 82, 84, 99, 100, 105, 114, 117, 122, 138, 141, 146, 148, 160, 167, 174, 179, 180, 186, 188, 193, 205, 213, 215, 221, 225, 231, 237, 241, 245], "ζ = 1/2": [55, 67, 72, 75, 76, 77, 81, 97, 115, 122, 123, 127, 142, 144, 146, 146, 158, 172, 172, 177, 181, 186, 193, 196, 198, 214, 215, 215, 219, 235, 235, 247, 249]}, "(0, 0, ζ)": {"ζ = 0": [0, 0, 0, 90, 90, 101, 101, 101, 102, 116, 116, 122, 135, 143, 143, 146, 163, 163, 168, 179, 184, 185, 185, 196, 205, 212, 212, 226, 226, 228, 241, 243, 243], "ζ = 1/2*": [32, 32, 57, 81, 81, 98, 99, 101, 101, 115, 115, 126, 136, 142, 148, 148, 164, 164, 166, 171, 181, 184, 184, 193, 208, 212, 212, 227, 227, 234, 237, 242, 242], "ζ = 1": [58, 58, 63, 63, 95, 96, 99, 99, 104, 105, 115, 115, 134, 152, 152, 152, 155, 161, 166, 166, 182, 182, 186, 188, 210, 212, 212, 227, 227, 233, 237, 242, 242]}}, "density_of_states": {"bin_width_cm-1": 20, "percent_of_modes": [0, 1, 4, 8, 10, 9, 8, 10, 11, 12, 10, 12, 5]}, "mean_frequency_cm-1": 155, "mean_frequency_by_element_cm-1": {"Hf": 126, "Ti": 212, "Pd": 150, "Sb": 138}, "debye_temperature_of_the_mean_frequency_K": 297, "widest_gap_cm-1": 0, "zero_point_energy_meV_per_atom": 28.8, "vibrational_free_energy_meV_per_atom": {"50 K": 28, "100 K": 24, "200 K": 4, "298 K": -27, "600 K": -167, "1000 K": -411}, "vibrational_entropy_J_per_K_mol_atoms": {"50 K": 3.7, "100 K": 12.1, "200 K": 25.9, "298 K": 35.1, "600 K": 52.1, "1000 K": 64.7}, "isochoric_heat_capacity_J_per_K_mol_atoms": {"50 K": 7.7, "100 K": 16.6, "200 K": 22.3, "298 K": 23.7, "600 K": 24.6, "1000 K": 24.8}, "isochoric_specific_heat_at_298_K_J_per_g_K": 0.219, "mean_on_site_force_constant_N_per_m": {"Hf": 187, "Ti": 132, "Pd": 159, "Sb": 156}, "rms_displacement_along_one_axis_at_298_K_Å": {"Hf": 0.07, "Ti": 0.077, "Pd": 0.079, "Sb": 0.078}, "rms_displacement_along_one_axis_at_0_K_Å": {"Hf": 0.03, "Ti": 0.043, "Pd": 0.036, "Sb": 0.035}, "rms_displacement_by_axis_at_298_K_Å": {"Hf": {"c": 0.07, "perpendicular to c": 0.07}, "Ti": {"c": 0.078, "perpendicular to c": 0.077}, "Pd": {"c": 0.08, "perpendicular to c": 0.079}, "Sb": {"c": 0.078, "perpendicular to c": 0.079}}}, "structure": {"cell": {"a": 6.233, "c": 12.271}, "sites": [["Hf", "2a", 0, 0, 0], ["Ti", "4d", 0, 0.5, 0.25], ["Pd", "8i", 0.2405, 0.2405, 0.1317], ["Sb", "4c", 0, 0.5, 0], ["Sb", "4e", 0, 0, 0.2608]], "relaxed_in": "r²SCAN", "starting_structure": "a calculated one from the Open Quantum Materials Database"}, "ground_state": {"method": "r²SCAN", "program": "dft", "energy_above_hull_meV_per_atom": 5, "magnetic_order": "none"}, "notes_on_the_results": {"notes": ["The optical frequencies at Γ are without the shift of the longitudinal modes, which takes none above the highest.", "The zone's boundary is listed only where a wave doubles the cell. The softest mode there has 40% of its kinetic energy on Sb, 35% on Pd and 20% on Hf.", "The spectrum has no gap wider than 6 cm⁻¹.", "The remaining notes are on the crystal's structure and ground state.", "Without spin–orbit coupling, a narrow gap in r²SCAN of a compound of Sb, Te, Hg or Tl can be too wide as well as too narrow."]}, "run_times": {"this_property": ["r²SCAN single point (11 atoms, 256 k-points): 52 s on 4 vCPUs (Intel Xeon).", "r²SCAN single point, 45 runs: from 20 s (11 atoms, 256 k-points) to 3.7 min (22 atoms, 128 k-points) on 16 vCPUs, summing to 67 min.", "r²SCAN DFPT permittivity and Born charges with their ground state (11 atoms, 5×5×5 k-mesh, further k-points of its own for the field's response): 78 s on 16 vCPUs (Intel Xeon).", "phonopy, phonon spectrum and thermal properties from given force constants (11 atoms): 7 s on 4 vCPUs (Intel Xeon).", "phonopy, phonon density of states from given force constants (11 atoms): 3 s on 4 vCPUs (Intel Xeon).", "phonopy, phonon dispersion from given force constants (11 atoms): 2 s on 4 vCPUs (Intel Xeon).", "Together these used 18 vCPU-hours."]}}